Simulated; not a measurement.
{"formula": "TlF3", "space_group": "Pnma", "property": "relaxed structure and formation energy", "method": {"name": "r²SCAN", "program": "our DFT code", "known_error": "On oxides and halides in our tests, it missed measured formation enthalpies by 0.07 eV per atom and volumes by 1% on average. Its competing phases and elements may have used any of our builds. Put on one zero, their energies agreed within 0.13 meV per atom in nine of ten, but about one magnetic run in fifty ended in another state."}, "notes": ["A learned potential took the relaxation's first steps, and DFT finished it. No distortion of lower symmetry was looked for, except any that an order of spins or orbitals brings, so the crystal may be unstable against one.", "The values with spin–orbit coupling rest on a further run, with no atom moved. All the others leave it out. In our tests on six compounds, our DFT code and VASP differed by 0.01 eV per atom on average in the coupling's effect on the formation energy.", "The hull is built from a list of measured and predicted phases of these elements, in the same method. Most of those were relaxed by a learned potential and then loosely by DFT, which in a few left the potential's cell as it was.", "Without spin–orbit coupling, which lowers free atoms of Tl, Pb, Bi and Po, the cohesive energy is too high.", "A label such as F1 counts that element's sites, in the structure's order.", "The formation energy is relative to hcp Tl and F₂ molecules.", "The gap of a halide in r²SCAN is typically 25 to 35% too narrow, by our tests."], "structure": {"cell": {"a": 5.908, "b": 7.023, "c": 4.828}, "sites": [["Tl", "4c", 0.1296, 0.25, 0.04], ["F", "4c", 0.464, 0.25, 0.8682], ["F", "8d", 0.1627, 0.5675, 0.8405]], "relaxed_in": "r²SCAN", "before_relaxation": {"source": "a measured one from the Crystallography Open Database", "space_group": "Pnma", "cell": {"a": 5.825, "b": 7.024, "c": 4.851}, "sites": [["Tl", "4c", 0.1306, 0.25, 0.0399], ["F", "4c", 0.462, 0.25, 0.876], ["F", "8d", 0.169, 0.574, 0.837]]}}, "values": {"formation_energy_eV_per_atom": -2.006, "energy_above_hull_meV_per_atom": 0, "cohesive_energy_eV_per_atom": 3.19, "band_gap_eV": 1.98, "gap_is_direct": false, "least_direct_gap_eV": 2.03, "density_g_per_cm3": 8.67, "volume_Å3_per_atom": 12.52, "magnetic_order": "none", "formation_energy_with_spin_orbit_eV_per_atom": -1.97, "band_gap_with_spin_orbit_eV": 2.0, "least_direct_gap_with_spin_orbit_eV": 2.04, "dimensions_of_bonding": 3, "is_polar": false, "nearest_neighbours_Å": {"Tl–F": 2.14}, "neighbours": {"Tl": "8 F at 2.14 to 2.44 Å", "F1": "2 Tl at 2.14 and 2.20 Å (139° apart)", "F2": "3 Tl (1 at 2.23, 1 at 2.29 and 1 at 2.44 Å)"}, "shortest_distances_of_other_pairs_Å": {"Tl–Tl": 3.58}, "lowest_mixture_of_other_formulas": [{"formula": "Tl3F8", "space_group": "Pm-3m", "share_of_atoms": 0.917, "formation_energy_eV_per_atom": -1.94, "structure_is_from": "Alexandria"}, {"formula": "F2", "space_group": "C2/c", "share_of_atoms": 0.083, "formation_energy_eV_per_atom": -0.048, "structure_is_from": "the Materials Project"}], "energy_above_that_mixture_meV_per_atom": -223}, "measured": ["Measured at an unlisted temperature: a = 5.825 Å, b = 7.024 Å and c = 4.851 Å (Hebecker, Zeitschrift für anorganische und allgemeine Chemie 393, 223, 1972; COD 1523805). The relaxed volume is 0.9% larger. In the measured cell, the relaxed fractional coordinates put every atom within 0.07 Å of its measured place.", "Measured: density 8.65 g/cm³ (298 K).", "Measured: density 8.65 g/cm³ (orthorhombic).", "Measured: formation enthalpy -136.9 kcal/mol, or -1.484 eV/atom (298 K).", "Measured: formation enthalpy -573 kJ/mol (orthorhombic).", "Measured: volume 12.40 Å³/atom (diffraction).", "Measured: volume 12.25 Å³/atom (diffraction)."], "notes_on_the_results": {"notes": ["Through its 8 F, Tl shares edges with 4 Tl, and corners with 6 Tl.", "Only estimates put some other structures of this formula higher, so one may still be lower. They rest partly on a stored DFT result in VASP's r²SCAN, shifted by a fit to the scale of our DFT code's r²SCAN, and partly on a structure that a learned potential relaxed, and DFT didn't. The nearest are in space groups R-3c and Cmcm, and are estimated to lie about 40 and 60 meV per atom higher.", "The relaxed crystal is itself among the listed phases, one from the Materials Project, and the Materials Project or the COD lists a sample in its space group.", "No moments survive from a start with parallel spins.", "The band gap is indirect, from a point near k = (0.4, 0, 0.28) to Γ. The least direct gap lies at Γ. Here k is in the reciprocal axes of the conventional cell."]}, "run_times": {"relaxation_and_ground_state": ["Our DFT code, r²SCAN single point, 3 runs (16 atoms): from 5 s (36 k-points) to 13 s (48 k-points, spin-polarised) on 4 vCPUs (AMD EPYC), summing to 29 s.", "Our DFT code, r²SCAN relaxation (16 atoms, 48 k-points, 6 steps): 12 s on 4 vCPUs (AMD EPYC).", "Our DFT code, r²SCAN single point with band energies (16 atoms, 48 k-points, bands at 73 k-points): 5 s on 16 vCPUs (AMD EPYC).", "Our DFT code, r²SCAN single point with band energies (16 atoms, 48 k-points, bands at 14 k-points): 12 s on 4 vCPUs (AMD EPYC).", "Our DFT code, r²SCAN+SOC single point with band energies (16 atoms, 36 k-points, bands at 14 k-points): 11 s on 16 vCPUs (AMD EPYC).", "Together these used 7.8 vCPU-minutes."]}}